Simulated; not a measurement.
{"formula": "TiF", "space_group": "R-3m", "property": "orbital make-up of the electronic states", "method": {"name": "r²SCAN+U+rVV10 (U = 1.4 eV on Ti), with Löwdin's projections of the states", "program": "our DFT code", "known_error": "In our tests on eleven compounds of Cr to Ni, VASP's U, which acts on other orbitals than our DFT code's, gave the d states 1 to 9 points more of the valence edge, in one made the lowest empty state another band's, and moved the d states' centre up by up to 0.4 eV and the anion's p down by up to 0.6 in the five where those were compared, while another choice of orbitals often changes a share by 10 to 60% of itself."}, "notes": ["Our DFT code projects the states on free atoms' orbitals, made orthogonal by Löwdin's method, and our own script averages over energy, so counts and shares are approximate.", "A shell's centre is the mean energy of the middle 80% of its filled states, over all its element's atoms, and its marks are the means around their 10% and 90% points. Its count includes its share of the bonds, so a formally empty shell has one too.", "What a shell has below the lowest energy that is counted, as in the 2s bands of N, O and F, is left out, so its count can be short.", "Energies are from the Fermi level, and states are counted down to −12 eV. A shell may have gaps between its marks, so its centre is a mean and needn't be a level. Weight in a distant band can pull a mark far out, and the centre too.", "The U lowers the filled states of the shell that it acts on and raises the empty ones, so these figures depend on its size.", "Densities of states are of both spins, and are converged to about 5%, except beside narrow peaks and in dips. Those at the Fermi level are averaged over about 0.1 eV, so beside a steep edge they take in its tail.", "Most metals' empty p shells aren't projected on, so their neighbours' counts and shares take in part of that weight.", "The remaining notes are on the crystal's structure and ground state.", "r²SCAN+U+rVV10 can choose the wrong magnetic order, or give one to a crystal that really has none.", "A U can give moments to a compound with one d electron that really has none, as it does the metal SrVO₃, and VO₂, whose ions really pair."], "caution": "The crystal's structure or ground state is in some doubt; see the notes after the results.", "structure": {"cell": {"a": 2.978, "c": 20.942}, "sites": [["Ti", "6c", 0, 0, 0.2207], ["F", "6c", 0, 0, 0.3878]], "relaxed_in": "r²SCAN+U+rVV10 (U = 1.4 eV on Ti)", "starting_structure": "a calculated one from the Alexandria database"}, "values": {"filled_shells": {"Ti 3d": {"electrons_per_atom": 2.6, "centre_eV": -2.0, "lower_mark_eV": -6.8, "upper_mark_eV": -0.8}, "F 2p": {"electrons_per_atom": 5.6, "centre_eV": -7.9, "lower_mark_eV": -8.7, "upper_mark_eV": -7.3}}, "states_at_the_fermi_level_per_eV_per_atom": 0.14, "mean_states_per_eV_per_atom_in_ranges_from_the_fermi_level": {"−1.5 to 0 eV": 0.33, "−0.3 to 0 eV": 0.12, "0 to 0.3 eV": 0.17, "0 to 1.5 eV": 0.67}, "shares_at_the_fermi_level_percent": {"Ti 3d": 96, "F 2p": 3}, "states_at_the_fermi_level_per_eV_per_atom_of_its_element": {"Ti 3d": 0.27, "F 2p": 0.009}}, "ground_state": {"method": "r²SCAN+U+rVV10", "program": "our DFT code", "energy_above_hull_meV_per_atom": 289, "magnetic_order": "antiferromagnetic"}, "notes_on_the_results": {"notes": ["Within 1.5 eV of the Fermi level the density of states, per eV and atom and averaged over about 0.1 eV, is highest (1.52) at +1.20 eV. It stays above half of that from +0.68 to +1.38 eV. Within 1.5 eV of the Fermi level it is lowest (0.12) at −0.10 eV.", "The remaining notes are on the crystal's structure and ground state.", "The lowest calculated mixture of competing phases rests on the fitted energy of Ti, with which that metal's compounds are usually off by 0.1 eV for each of its atoms, and seldom by over 0.3. Alloys and other metal-rich compounds of Ti are left out in r²SCAN+U+rVV10, and one of them might lower the mixture.", "The electrons with a U may settle in several states, and this is the lowest that a search found in this cell.", "The crystal comes out as a metal with its U, which suits insulators: a U favours moments, and an order of charges or orbitals that would open a gap can be missed."]}, "run_times": {"this_property": ["Our DFT code, r²SCAN+U+rVV10 single point with density of states (4 atoms, 14×14×14 k-mesh, 26×26×26 k-mesh for the density of states, spin-polarised): 52 s on 16 vCPUs (AMD EPYC)."]}}